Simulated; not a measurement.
{"material": "amorphous Ge₄₅Sb₁₈Te₃₇", "nominal_atomic_percent": {"Ge": 45.0, "Sb": 18.0, "Te": 37.0}, "how_its_cells_were_made": "A learned potential (a NEP) cooled 6 melts of about 100 atoms (starting temperature 1200 K) at 0.7 K/ps, under 0.3 GPa, and another, PET-MAD, annealed them. VASP, in r²SCAN+rVV10 without spin, then relaxed each glass's atoms and volume at 0 K. The melts were cooled under a load, which was chosen to bring six trial glasses near their measured densities. So fast a quench leaves more disorder than a real glass has, and the composition may really crystallise or unmix.", "cell": "Number 1 of 6. One cell's values scatter about the glass's.", "atoms_in_the_cell": {"Ge": 45, "Sb": 18, "Te": 37}, "structure": {"method": "A learned potential's quench, last relaxed in r²SCAN+rVV10 by our DFT code.", "cubic_cell_side_angstrom": 14.532, "positions_angstrom": {"Ge": [[10.55, 4.21, 11.78], [0.6, 0.27, 10.72], [11.27, 10.58, 14.29], [8.58, 12.04, 7.0], [13.37, 1.37, 1.74], [1.59, 2.79, 8.25], [1.22, 6.35, 9.37], [10.85, 8.38, 8.53], [9.13, 13.82, 5.39], [1.76, 4.93, 12.97], [8.01, 10.09, 5.56], [2.9, 5.23, 10.8], [13.79, 1.98, 13.87], [3.42, 3.04, 9.88], [5.84, 9.55, 4.42], [0.93, 9.85, 7.04], [2.79, 1.99, 1.27], [11.77, 2.95, 2.7], [7.42, 12.19, 9.18], [13.95, 5.65, 12.82], [8.41, 2.74, 1.01], [6.45, 6.1, 5.71], [6.03, 2.27, 0.52], [1.36, 10.93, 13.49], [4.78, 13.44, 4.62], [13.57, 6.39, 10.56], [7.32, 9.67, 9.36], [8.76, 7.87, 12.69], [14.32, 7.45, 14.43], [9.39, 9.0, 10.6], [8.99, 12.84, 11.02], [11.4, 4.83, 1.18], [3.69, 13.66, 8.49], [12.31, 3.98, 13.54], [2.64, 1.36, 11.58], [2.18, 10.72, 11.07], [1.7, 2.54, 13.57], [1.67, 12.79, 9.74], [13.76, 9.87, 14.26], [13.19, 6.47, 1.88], [5.37, 2.75, 8.09], [12.86, 13.07, 4.45], [1.29, 8.89, 9.37], [14.14, 8.16, 3.48], [11.76, 10.92, 5.28]], "Sb": [[4.69, 8.91, 13.34], [8.42, 4.25, 4.42], [9.0, 12.84, 2.85], [8.77, 5.4, 1.03], [9.85, 10.12, 3.58], [9.48, 1.81, 3.24], [9.17, 3.11, 6.97], [13.39, 14.13, 12.62], [9.03, 2.05, 11.29], [4.87, 14.39, 12.26], [6.0, 2.44, 4.12], [5.98, 14.51, 9.6], [13.13, 3.72, 4.81], [8.22, 5.29, 12.73], [0.84, 13.91, 5.15], [4.71, 8.87, 9.29], [1.01, 1.62, 3.31], [3.1, 9.71, 5.24]], "Te": [[11.53, 0.25, 5.97], [13.88, 1.64, 8.88], [4.65, 0.1, 1.17], [4.77, 11.18, 11.52], [4.29, 7.47, 6.89], [1.01, 5.08, 7.07], [9.93, 1.39, 13.93], [0.37, 4.66, 2.64], [6.21, 11.75, 2.9], [3.33, 10.55, 0.67], [7.63, 13.11, 13.14], [10.84, 11.05, 11.54], [7.24, 0.92, 6.42], [5.2, 6.52, 10.84], [13.43, 9.0, 10.55], [5.77, 2.62, 12.49], [4.48, 4.02, 1.8], [13.15, 8.67, 5.96], [2.37, 6.75, 0.19], [2.52, 12.33, 3.52], [13.95, 10.48, 2.34], [1.21, 13.44, 14.08], [10.99, 7.92, 13.97], [4.47, 4.15, 5.76], [6.26, 7.24, 3.25], [10.75, 0.15, 10.15], [2.07, 7.43, 3.81], [8.32, 8.13, 7.3], [3.1, 1.04, 6.72], [10.96, 11.26, 7.83], [14.49, 12.14, 7.9], [4.76, 11.82, 6.95], [11.39, 5.38, 9.52], [7.29, 9.19, 14.41], [12.14, 13.53, 1.93], [7.45, 4.49, 8.75], [11.19, 5.63, 5.48]]}}, "density": {"method": "The volume that VASP's r²SCAN+rVV10 gave after the learned potential's quench.", "known_error": "It was about 4% under the measured density in 32 chalcogenide glasses and films.", "g_per_cm3": 5.51}, "thermal_conductivity": {"method": "Calculated by the harmonic theory of Allen and Feldman, in r²SCAN+rVV10 without spin, by our plane-wave PAW DFT code. That relaxed the cell's atoms again at its volume, to 0.003 eV/Å, and found its force constants by perturbation theory, at 300 eV and Γ. They were interpolated to 4×4×4 wavevectors. The long-ranged forces of the Born charges are left out in this cell, where the filled and empty levels at that k-point, which may be a defect's, lie within 0.5 eV, and the levels there are smeared by 0.05 eV. A mode's diffusivity sums its couplings to the others by the heat flux, and we gave that sum's delta function a Gaussian's standard deviation of 0.36 meV, which is four spacings of the lower half of the modes. The modes have Bose–Einstein statistics, and the structure is frozen at every temperature. Anharmonicity, the long free paths of sound waves, any electrons' heat and a film's interfaces are left out.", "known_error": "It usually reads low, and it failed its check on changes. For about 35 chalcogenide glasses and films at room temperature, it gave a median of about 0.75 of the measured value, and 0.6 to 1.15 for eight in ten. Most bulk selenides read about 0.7, as did Ge₂Sb₂Te₅, the best-measured film, while one laboratory's films and two Te-rich glasses mostly read high. It followed the changes among bulk Ge–Ga–Se glasses, but among like tellurides it did worse than assuming none. Other temperatures are unchecked, and many such glasses soften or crystallise below 600 K.", "at_300_k_w_per_m_k": 0.159, "along_x_y_and_z_at_300_k_w_per_m_k": [0.161, 0.178, 0.138], "by_temperature_w_per_m_k": {"100 K": 0.146, "150 K": 0.154, "200 K": 0.157, "250 K": 0.158, "300 K": 0.159, "400 K": 0.16, "500 K": 0.16, "600 K": 0.16}}, "run_times": ["r²SCAN+rVV10 relaxation, perturbation theory and Allen–Feldman sums in our DFT code (100 atoms): 929 s on 16 vCPUs (AMD EPYC)."]}